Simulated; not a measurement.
{"formula": "Mn5Si4O14", "space_group": "P-1", "property": "band gap", "method": {"name": "HSE06, without phonons or spin–orbit coupling", "program": "dft", "known_error": "In our tests on 44 magnetic insulators of 3d metals, HSE06 missed the measured gap, mostly an edge of absorption, by 0.7 eV on average, and was usually too wide."}, "notes": ["Whether the gap is direct is judged in the zone of the magnetic cell, which is twice as large as the crystal's primitive cell and folds its bands.", "The remaining notes are on the crystal's structure and ground state.", "r²SCAN+U can choose the wrong magnetic order, or give one to a crystal that really has none."], "values": {"band_gap_eV": 2.24, "gap_type": "indirect, but nearly direct", "least_direct_gap_eV": 2.25, "sizes_of_the_largest_moments_within_atomic_spheres_μB": {"Mn": 4.23}}, "structure": {"cell": {"a": 7.606, "b": 8.911, "c": 9.451, "alpha": 103.88, "beta": 99.88, "gamma": 104.56}, "sites": [["Mn", "2i", 0.1373, 0.0699, 0.2702], ["Mn", "2i", 0.2139, 0.7293, 0.2358], ["Mn", "2i", 0.2598, 0.3045, 0.6033], ["Mn", "2i", 0.2783, 0.1927, 0.9052], ["Mn", "2i", 0.3678, 0.4321, 0.2204], ["Si", "2i", 0.0737, 0.8095, 0.9267], ["Si", "2i", 0.2025, 0.923, 0.5643], ["Si", "2i", 0.271, 0.5618, 0.9139], ["Si", "2i", 0.404, 0.6789, 0.548], ["O", "2i", 0.0144, 0.1635, 0.4452], ["O", "2i", 0.1313, 0.6524, 0.8461], ["O", "2i", 0.1448, 0.9604, 0.8655], ["O", "2i", 0.1534, 0.2278, 0.1139], ["O", "2i", 0.1528, 0.8534, 0.1095], ["O", "2i", 0.2197, 0.9075, 0.3902], ["O", "2i", 0.2045, 0.3724, 0.8031], ["O", "2i", 0.2406, 0.5614, 0.0822], ["O", "2i", 0.2863, 0.1158, 0.6636], ["O", "2i", 0.3021, 0.6175, 0.3682], ["O", "2i", 0.3388, 0.8278, 0.6322], ["O", "2i", 0.3685, 0.258, 0.4312], ["O", "2i", 0.3647, 0.5305, 0.6216], ["O", "2i", 0.4902, 0.6518, 0.936]], "relaxed_in": "r²SCAN+U (U = 1.7 eV on Mn)", "starting_structure": "a calculated one from the Materials Project"}, "ground_state": {"method": "r²SCAN+U", "program": "dft", "energy_above_hull_meV_per_atom": 60, "band_gap_eV": 0.95, "magnetic_order": "antiferromagnetic"}, "run_times": {"this_property": ["HSE06 single point with band energies (92 atoms, 6 k-points, bands at 3 k-points, spin-polarised): 2.3 min on 32 vCPUs (Intel Xeon)."]}}